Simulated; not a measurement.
{"subject": "Segregation of Zn in place of Ni to the Σ9 (221)[1-10] symmetric tilt boundary of NiAl (CsCl type)", "series": ["Guests in place of Ni at the Σ9 (221)[1-10] symmetric tilt boundary of NiAl (CsCl type), in which the guest changes", "Zn in place of Ni at the grain boundaries of NiAl (CsCl type), in which the boundary changes"], "method": "Plane-wave PAW r²SCAN in our DFT code, at a cutoff of 480 eV, with no spin–orbit coupling, zero-point energy or entropy. The periodic cell has 168 sites and one guest for every 0.74 nm² of the boundary, 8.6 Å from its images. Its size is fixed, and its second boundary, whose atoms are held, is 13.9 Å away. The learned potential PET-MAD proposed forms at the boundary from 48 starts. r²SCAN relaxed 6 of those forms, mostly the likeliest to be lowest. The perfect crystal, in a cell of 128 sites, was searched likewise. Throughout, the perfect crystal included, the guest replaces one Ni atom. It may prefer another sort of site, which isn't compared here. A guest beside a vacancy wasn't tried, and a large one may lie lower there. Relaxations ran to 0.015 eV/Å, looser than the program's default, on 5 k-points with a Gaussian smearing of 0.25 eV. Each energy is a single point on 30 k-points, at a smearing of 0.15 eV, with a search for lower electronic states, extrapolated to no smearing. In those the program solves a few k-points and interpolates to the rest, which isn't its default, and the search's trials take a coarser mesh. The other cells' meshes are about as dense. The other methods are such single points on r²SCAN's lowest structures, scaled to their own volume of NiAl: PBEsol (360 eV, lengths × 0.9993) and RPBE (360 eV, lengths × 1.0186). Neighbours are an element's atoms up to 1.25 times as far as its nearest. A segregation energy is a form's energy less that of the guest's lowest form in the perfect crystal, so a negative one means that the boundary binds it. Whether the guest would dissolve or precipitate isn't tested.", "known_errors": "In our tests on 6 cases in conducting compounds, twice the area moved the lowest segregation energy by 0.03 eV on average (3% of the mean size, and at most 0.05 eV), and the change in the work of separation by 0.02 eV on average (2% of the mean size, and at most 0.03 eV). Harder searches on other potentials found a form over 0.05 eV lower, in the bulk or at the boundary, in 1 of 20 random cases, and on the faces in 1 of 20. The wider cells were of NiAl, RuAl and TiN, the searches were in those, ZrN and TaN, and neither had a silicide or an antisite.", "lab_check": "Too few measurements could be compared to pass or fail our segregation energies in conducting compounds. Against the only one, a loosely measured free energy in NiAl, r²SCAN bound the guest too strongly, by 438% of the measured size.", "clean_boundary": {"method": "r²SCAN", "crystal": "CsCl type", "sigma": 9, "disorientation_deg": 38.94, "energy_J_m2": 1.198, "excess_volume_A": 0.5, "roomiest_hole_radius_A": 2.11, "roomiest_hole_radius_in_the_bulk_A": 1.6, "repeat_in_coincidence_cells": 1, "found_by": "A search of 5,180 trials on interatomic potentials, ranked by the learned PET-MAD, varied the grains' slide, the boundary's number of atoms and its repeat, at the crystal's composition. r²SCAN relaxed the lowest candidates, and this is the lowest of those that ended soundly, or the simplest that ties with it. Another form lies within 3% of its energy."}, "in_the_perfect_crystal": [{"form": "in place of Ni", "r²SCAN": {"site_without_the_guest": {"neighbours": "8 Al at a mean 2.48 Å and 6 Ni at a mean 2.86 Å", "Voronoi_volume_A3": 11.7}, "guest_to_neighbours_A": {"Al": [2.56, 2.56, 2.56, 2.56, 2.56, 2.56, 2.56, 2.56], "Ni": [2.85, 2.85, 2.85, 2.85, 2.85, 2.85]}, "guest_Voronoi_volume_A3": 12.5, "largest_move_of_the_host_A": 0.08, "guest_Bader_charge_e": -1.06}}], "at_the_boundary": [{"form": "in place of Ni, 1.3 Å from the plane", "such_places_per_nm2": 4.06, "r²SCAN": {"site_without_the_guest": {"neighbours": "7 Al at a mean 2.54 Å and 4 Ni at a mean 2.56 Å", "Voronoi_volume_A3": 12.0}, "guest_to_neighbours_A": {"Ni": [2.39, 2.47, 2.59, 2.59], "Al": [2.48, 2.51, 2.66, 2.67, 2.72, 2.72, 2.84]}, "guest_Voronoi_volume_A3": 13.0, "largest_move_of_the_host_A": 0.16, "guest_Bader_charge_e": -0.92, "segregation_energy_eV": -0.81}}, {"form": "in place of Ni, 1.4 Å from the plane (the tightest site)", "such_places_per_nm2": 4.06, "r²SCAN": {"site_without_the_guest": {"neighbours": "7 Al at a mean 2.55 Å and 5 Ni at a mean 2.57 Å", "Voronoi_volume_A3": 11.5}, "guest_to_neighbours_A": {"Ni": [2.37, 2.43, 2.54, 2.54, 2.8], "Al": [2.5, 2.5, 2.51, 2.68, 2.68, 2.77, 2.84]}, "guest_Voronoi_volume_A3": 12.1, "largest_move_of_the_host_A": 0.09, "guest_Bader_charge_e": -0.82, "segregation_energy_eV": -0.8}}, {"form": "in place of Ni, 2.8 Å from the plane", "such_places_per_nm2": 4.06, "r²SCAN": {"site_without_the_guest": {"neighbours": "7 Al at a mean 2.47 Å and 5 Ni at a mean 2.72 Å", "Voronoi_volume_A3": 11.8}, "guest_to_neighbours_A": {"Ni": [2.38, 2.61, 2.78, 2.78, 2.91], "Al": [2.52, 2.58, 2.58, 2.6, 2.6, 2.6, 2.6]}, "guest_Voronoi_volume_A3": 12.8, "largest_move_of_the_host_A": 0.17, "guest_Bader_charge_e": -0.87, "segregation_energy_eV": -0.42}}, {"form": "in place of Ni, 1.6 Å from the plane (the roomiest site)", "such_places_per_nm2": 4.06, "r²SCAN": {"site_without_the_guest": {"neighbours": "8 Al at a mean 2.54 Å and 5 Ni at a mean 2.81 Å", "Voronoi_volume_A3": 12.2}, "guest_to_neighbours_A": {"Al": [2.49, 2.5, 2.5, 2.58, 2.66, 2.67, 2.89, 2.89], "Ni": [2.5, 2.5, 2.65, 3.09, 3.1]}, "guest_Voronoi_volume_A3": 13.1, "largest_move_of_the_host_A": 0.16, "guest_Bader_charge_e": -0.97, "segregation_energy_eV": -0.41}}, {"form": "in place of Ni, 2.7 Å from the plane", "such_places_per_nm2": 4.06, "r²SCAN": {"site_without_the_guest": {"neighbours": "7 Al at a mean 2.46 Å and 5 Ni at a mean 2.71 Å", "Voronoi_volume_A3": 11.7}, "guest_to_neighbours_A": {"Ni": [2.45, 2.65, 2.73, 2.78, 2.78], "Al": [2.51, 2.55, 2.55, 2.59, 2.59, 2.62, 2.63]}, "guest_Voronoi_volume_A3": 12.8, "largest_move_of_the_host_A": 0.16, "guest_Bader_charge_e": -0.88, "segregation_energy_eV": -0.38}}, {"form": "in place of Ni, 1.4 Å from the plane", "such_places_per_nm2": 4.06, "r²SCAN": {"site_without_the_guest": {"neighbours": "8 Al at a mean 2.53 Å and 4 Ni at a mean 2.68 Å", "Voronoi_volume_A3": 11.9}, "guest_to_neighbours_A": {"Al": [2.5, 2.51, 2.51, 2.63, 2.67, 2.67, 2.71, 2.74], "Ni": [2.53, 2.53, 2.67, 2.85]}, "guest_Voronoi_volume_A3": 12.6, "largest_move_of_the_host_A": 0.13, "guest_Bader_charge_e": -0.81, "segregation_energy_eV": -0.35}}], "lowest_form": {"segregation_energy_eV": {"r²SCAN": -0.81, "PBEsol": -0.76, "RPBE": -0.72}, "agreement": "The methods agree on the sign. In r²SCAN, PBEsol and RPBE the boundary binds the guest. They span 0.09 eV, or 11% of the largest.", "second_code": "On the same structures and the relaxations' k-points, VASP's r²SCAN differs from our DFT code's by -0.038 eV, or 4.7% of the value."}, "cohesion": {"method": "The cell is parted at a weak cut, though not the weakest, by 13 Å of vacuum, with a dipole correction, and relaxed. The change in the work of separation is the guest's energy on the faces less that in its lowest form at the boundary (Rice and Wang's measure), so a positive one strengthens it and a negative one embrittles it. This is ideal brittle parting, with no plasticity, and it matters only as far as the guest gathers there. r²SCAN relaxed 3 of the potential's forms on the faces.", "lab_check": "Too few measurements could be compared to pass or fail our changes to cohesion in conducting compounds. r²SCAN had the right sign for 0 of 2 guests that mechanical tests find to strengthen NiAl's boundaries, or for 2 of 2 with the guest left where the cut finds it. No other compound was checked.", "with_the_guest_in_its_lowest_form_on_or_just_under_either_face": {"form": "in place of Ni, 0.5 Å beyond the outermost plane of a face that ends in Ni", "r²SCAN": {"site_without_the_guest": {"neighbours": "4 Al at a mean 2.38 Å and 3 Ni at a mean 2.57 Å"}, "guest_off_that_site_A": 0.49, "guest_to_neighbours_A": {"Ni": [2.53, 2.53, 3.06], "Al": [2.57, 2.66, 2.66, 2.77]}, "largest_move_of_the_host_A": 0.07, "guest_Bader_charge_e": -0.22, "change_in_work_function_eV": 0.06, "segregation_energy_eV": -1.67}}, "with_the_guest_left_where_that_cut_finds_it": {"form": "in place of Ni, 0.3 Å beyond the outermost plane of a face that ends in Ni", "r²SCAN": {"site_without_the_guest": {"neighbours": "4 Al at a mean 2.41 Å and 2 Ni at a mean 2.56 Å"}, "guest_off_that_site_A": 0.35, "guest_to_neighbours_A": {"Al": [2.5, 2.54, 2.81, 2.81], "Ni": [2.53, 2.53]}, "largest_move_of_the_host_A": 0.16, "guest_Bader_charge_e": -0.44, "change_in_work_function_eV": 0.04, "segregation_energy_eV": -1.67}, "change_in_work_of_separation_eV_per_guest": {"r²SCAN": -0.86, "PBEsol": -0.88, "RPBE": -0.83}}}, "structure": {"about": "The lowest form at the boundary, relaxed in r²SCAN, in Å, from the guest outwards. The boundary is normal to z.", "cell": [[6.075, 6.075, 0.0], [-6.075, 6.075, 0.0], [0.0, 0.0, 27.729]], "atoms": "Zn 0.00 0.00 0.00; Ni 0.00 0.56 2.32; Ni 0.00 -2.06 1.35; Al 0.00 1.88 -1.61; Al 0.00 -2.25 -1.11; Ni -1.99 1.65 -0.02; Ni 1.99 1.65 -0.02; Al -2.09 -0.63 1.53; Al 2.09 -0.63 1.53; Al -2.12 -0.12 -1.71; Al 2.12 -0.12 -1.71; Al 0.00 2.68 0.93; Al 0.00 -1.17 -3.60; Al -2.03 1.95 2.66; Al 2.03 1.95 2.66; Al 0.00 -1.39 3.68; Ni -4.03 0.02 -0.06; Ni 4.03 0.02 -0.06; Ni -2.03 2.23 -2.76; Ni 2.03 2.23 -2.76; Al -2.03 -3.45 0.92; Al 2.04 -3.45 0.92; Ni 2.01 -2.24 -2.90; Ni -2.01 -2.24 -2.90; Ni 0.00 -4.41 0.01; Al -2.04 3.91 -1.05; Al 2.04 3.91 -1.05; Ni -2.02 -0.03 4.10; Ni 2.03 -0.03 4.10; Ni -2.02 0.14 -4.15; Ni -2.02 -2.68 3.18; Ni 2.03 0.14 -4.15; Ni 2.03 -2.68 3.18; Al 0.00 1.61 -4.35; Ni 0.00 3.39 3.19; Ni -2.01 3.99 1.38; Ni 2.01 3.99 1.38; Al -4.06 1.80 -1.59; Al 4.06 1.80 -1.59; Ni -4.07 0.57 2.32; Ni 4.08 0.57 2.32; Ni 0.00 -3.89 -2.79; Al 0.00 1.33 4.62; Ni 0.00 3.85 -2.94; Al 0.00 -4.11 2.66; Al -4.05 -1.19 -3.62; Al 4.05 -1.19 -3.62; Al -4.05 -1.39 3.68; Al 4.06 -1.39 3.68; Al 0.00 5.48 1.40; Ni 0.00 -0.43 -5.93; Ni 0.00 -3.21 -5.09; Ni -2.02 2.66 5.06; Ni 2.03 2.66 5.06; Ni 0.00 -0.71 6.04; Ni 0.00 -3.41 5.06; Al -2.02 -1.86 -5.45; Al 2.02 -1.86 -5.45; Al 0.00 5.92 -1.64; Al -4.05 1.61 -4.35; Al 4.05 1.61 -4.35; Ni -2.02 2.86 -5.09; Ni 2.03 2.86 -5.09; Al -2.02 -2.06 5.56; Al 2.03 -2.06 5.56; Al -4.05 1.33 4.61; Al 4.05 1.33 4.61; Al -2.02 0.88 -6.45; Al 2.03 0.88 -6.45; Al -2.02 0.63 6.49; Al 2.03 0.63 6.49; Al 0.00 4.02 5.57; Al 0.00 4.22 -5.47; Ni -4.05 -0.44 -5.94; Ni 4.05 -0.44 -5.94; Ni 0.00 2.23 -6.88; Ni 0.00 -5.94 -4.15; Ni 0.00 1.99 7.02; Ni 0.00 6.04 4.10; Ni -4.05 -0.71 6.05; Ni 4.05 -0.71 6.05; Al 0.00 -2.48 -7.40; Al 0.00 -2.74 7.44; Ni -2.02 -3.84 -6.87; Ni 2.03 -3.84 -6.87; Ni -2.02 -1.15 -7.84; Ni 2.03 -1.15 -7.84; Al 0.00 -5.20 -6.45; Al 0.00 0.20 -8.32; Ni -2.02 -1.42 7.95; Ni 2.03 -1.42 7.95; Ni -4.05 1.99 7.01; Ni 4.05 1.99 7.01; Al -2.02 3.34 7.44; Al 2.03 3.34 7.44; Al 0.00 -0.01 8.42; Al -2.02 3.59 -7.40; Al 2.03 3.59 -7.40; Al 0.00 -5.44 6.49; Ni -2.02 1.35 8.80; Ni 2.03 1.35 8.80; Ni -2.02 1.56 -8.82; Ni 2.03 1.56 -8.82; Ni 0.00 4.65 7.95; Al -4.05 0.21 -8.32; Ni 0.00 4.93 -7.84; Al 4.05 0.21 -8.32; Al -4.05 -0.01 8.42; Al 4.05 -0.01 8.42; Al 0.00 2.90 -9.28; Al 0.00 2.61 9.53; Ni 0.00 -4.51 -8.82; Ni 0.00 -2.00 9.74; Ni 0.00 -1.81 -9.79; Ni 0.00 -4.73 8.80; Al -2.02 -3.18 -9.28; Al 2.03 -3.18 -9.28; Al -2.02 -3.47 9.53; Al 2.03 -3.47 9.53; Al -2.02 -0.46 -10.19; Al 2.03 -0.46 -10.19; Al -2.02 -0.69 10.29; Al 2.03 -0.69 10.29; Ni 0.00 0.83 -10.70; Ni -4.05 -2.00 9.74; Ni 4.05 -2.00 9.74; Ni -4.05 -1.81 -9.80; Ni 4.05 -1.81 -9.80; Ni 0.01 0.40 10.94; Ni -4.05 0.83 -10.70; Ni 4.05 0.83 -10.70; Ni -2.02 2.00 11.11; Ni 2.03 2.00 11.11; Al 0.00 5.39 10.29; Al -2.02 2.28 -11.23; Al 2.03 2.28 -11.23; Al 0.00 5.62 -10.20; Ni -4.04 0.40 10.94; Ni 4.06 0.40 10.94; Ni 0.01 -4.07 11.11; Al 0.00 -3.79 -11.22; Ni -2.02 -2.39 -11.57; Ni 2.03 -2.39 -11.57; Ni 0.00 3.69 -11.57; Al 0.01 -1.70 12.23; Al 0.01 2.43 12.27; Al 0.00 -1.24 -12.48; Ni -2.02 0.23 -12.49; Ni 2.03 0.23 -12.49; Al -2.02 -3.64 12.27; Al 2.03 -3.64 12.27; Al -2.02 0.32 12.81; Al 2.03 0.32 12.81; Al -4.04 -1.70 12.23; Al 4.06 -1.70 12.23; Al 0.00 1.61 -12.95; Al -4.05 -1.24 -12.48; Al 4.05 -1.24 -12.48; Al -4.05 1.61 -12.95; Al 4.05 1.61 -12.95; Ni 0.00 -5.84 -12.49; Al 0.01 -5.75 12.81; Ni -2.02 -1.86 13.79; Ni 2.03 -1.86 13.79; Ni -2.02 2.55 13.85; Ni 2.03 2.55 13.85; Ni 0.00 -3.52 13.85; Ni 0.01 4.21 13.79"}, "run_times": ["relaxations with the learned potential PET-MAD, which propose the guest's sites, 3 runs (128 to 168 atoms): 64 to 225 s each on 16 vCPUs (AMD EPYC).", "r²SCAN relaxation in our DFT code, 10 runs (128 to 168 atoms): 86 to 543 s each on 8 vCPUs (AMD EPYC, AMD EPYC 9755, Intel Xeon).", "r²SCAN single point, with a search for lower electronic states, in our DFT code, 2 runs (128 atoms): 30 s each on one H200.", "PBEsol stresses of the perfect crystal, for its lattice, in our DFT code (2 atoms): 5 s on 16 vCPUs (AMD EPYC).", "PBEsol single point, with a search for lower electronic states, in our DFT code, 3 runs (128 to 168 atoms): 17 to 27 s each on one H200.", "PBEsol single point, with a search for lower electronic states, in our DFT code (128 atoms): 56 s on 16 vCPUs (AMD EPYC).", "RPBE stresses of the perfect crystal, for its lattice, in our DFT code (2 atoms): 7 s on 16 vCPUs (AMD EPYC).", "RPBE single point, with a search for lower electronic states, in our DFT code, 2 runs (128 to 168 atoms): 24 to 25 s each on one H200.", "RPBE single point, with a search for lower electronic states, in our DFT code (128 atoms): 88 s on 16 vCPUs (AMD EPYC).", "r²SCAN single point, with a search for lower electronic states, in our DFT code (168 atoms): 582 s on 16 vCPUs (AMD EPYC).", "r²SCAN single point, with a search for lower electronic states, in our DFT code, 9 runs (168 atoms): 45 to 84 s each on one H100.", "PBEsol single point, with a search for lower electronic states, in our DFT code, 3 runs (168 atoms): 27 to 33 s each on one H100.", "RPBE single point, with a search for lower electronic states, in our DFT code, 4 runs (168 atoms): 23 to 35 s each on one H100.", "r²SCAN relaxation in our DFT code (168 atoms): 17 s on one H200.", "r²SCAN relaxation in our DFT code, 5 runs (168 atoms): 12 to 15 s each on one H100."]}